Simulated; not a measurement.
{"film": "amorphous In–Ga–Zn oxide (In:Ga:Zn = 5:1:6)", "defect": "one H in an oxygen vacancy", "series": "Single H atoms in oxygen vacancies in amorphous In–Ga–Zn oxide (In:Ga:Zn = 5:1:6), from site to site", "method": "Plane-wave PAW DFT in our DFT code, at the one k-point (¼, ¼, ¼) and at the film's own fixed lattice. r²SCAN found the structures, with the middle of a smooth cutoff at 330 eV in the searches and then at 540 eV. HSE06, DD-PBE0 and HISS are single points at those structures, at 510 eV. DD-PBE0 has 1/ε∞ = 0.256 of exact exchange, by the film's calculated ε∞, and HISS is a double range-separated hybrid. An even number of electrons was relaxed without spin, and then tested for a lower magnetic state in r²SCAN, but in the hybrids only at saddles with a narrow gap. \"HSE06, relaxed\" is no single point, but has each structure converged again in HSE06. At each charge DFT relaxed starting structures about the site, and for a full shell that stayed there a learned potential proposed more. The lowest form at the site was taken, which needn't be the lowest in the cell. Where hops were searched, it then settled, step by step, into any lower minimum that it reaches with its electrons kept, either over less than 0.2 eV or, if that minimum is no hop away, by a way no higher than its lowest hop. Values are for the settled form unless they say otherwise. Only forms with the H on metal were searched, and a hydroxyl beside trapped electrons may lie lower. Further electrons count as the defect's if a metal within 4.2 Å of the H has a good share of them, so their trap may be a new bond beside it. Some starts at −1 moved metals or an O by 1 to 3 Å to make room for one, and how fast such a form arises is unknown. The learned potential followed up only the first round of those starts, and only where that gave a new or lower form. A formation energy has the Fermi level at the conduction edge, counts O from ½O₂ and H from ½H₂ at rest, and has Kumagai and Oba's correction for a charge's images. A level (q/q′) is the Fermi level at which those charges tie. Levels are counted from the same method's conduction edge in the perfect cell, with its atoms at rest, so a negative one is in the gap and a positive one in the band. That edge is at Γ, from a 2×2×2 mesh. Electrons that spread over more than a quarter of the atoms are the band's, and give no value. Atoms' shares and charges, lengths and harmonic wavenumbers are r²SCAN's. A free energy adds the ideal gas and three modes for each atom that comes or goes, and no other change in the film's vibrations or edges. To see whether the glass itself had relaxed, each full shell's form was undone, with any missing O put back in the best of up to 25 holes. A form one hop away wasn't, and may include such a gain. It's the end of one of the lowest few hops, and others may end lower. In, Ga and Zn count as bonded to O within 2.65, 2.35 and 2.5 Å, and to H within 2.45, 2.2 and 2.25. A bond to O is broken or made if it passes that by 0.15 Å on both sides. Coordinates are in Å from the O, the vacant site, the H or the middle of two H.", "film's_making": "The film is modelled by 7 cubic, periodic and stoichiometric cells of 162 atoms, with no surface and no hydrogen of their own. A learned potential cooled each from a melt, at 10 K/ps from 1,900 to 700 K, at no pressure. 1 more of this film's cells was dropped for beginning to crystallise. r²SCAN relaxed the cells to zero pressure, though a cube keeps a shear stress of about 1 GPa, and aged them: it put a vacancy (neutral, and +2) or a proton at each O, or a hydride beside each metal atom, relaxed, undid that and relaxed again, and kept any form that was over 0.04 eV lower with no O–O or metal–metal bond. A wider search can still find lower ones. A sputtered or ALD film isn't made so, and its structure may differ.", "known_errors": "At 34 sites r²SCAN's search was repeated with twice the effort and another seed. Of their 60 forms, 49 kept their energy within 0.05 eV. Seven came out lower, by up to 0.4 eV (about 30% of r²SCAN's gap), and four higher, by up to 0.75. Forms in five compositions were relaxed again in cells eight times as large, in r²SCAN at the lower cutoff and with no new search. Some bare vacancies then gave their electrons to the band, and fell by 0.4 to 1.5 eV (30% of r²SCAN's gap or more), so the small cell can hold forms that a film wouldn't. They were all three neutral ones whose filled level lay within 0.3 eV of the conduction edge, three of 13 from there to 0.7, and seven of nine at +1 within 0.6, but none of 13 deeper forms. With electrons kept at the defect, 39 levels moved by 0.05 eV (root mean square; 4% of that gap), and 81 formation energies by 0.06, but 20 others, in which more than five atoms move over 0.5 Å, by 0.18 (15%). At the same structures, 16 r²SCAN levels differed in VASP by 0.04 eV, and 40 formation energies by 0.07 (root mean squares; 3 and 5% of the gap). From each method's conduction edge, 29 levels lay on average 0.57 eV higher in r²SCAN than in the RPA with G₀W₀'s edge, and 0.40 higher in HSE06 (19 and 14% of G₀W₀'s gap). DD-PBE0's and HISS's differed from the RPA's by 2 and 5% of it (root mean squares), though their gaps are 17% wider. Those tests were made before starts that rearrange the film were added at −1. With about twice the starts, that form's energy then stayed within 0.05 eV at 11 of 16 sites, fell at two, by up to 0.7 eV (about half of r²SCAN's gap), and rose at three, by up to 0.5. In cells eight times as large, 20 forms with two electrons trapped beside one H were relaxed again too. Five of the nine whose filled level lay over r²SCAN's conduction edge or within 0.3 eV of it gave them to the band, but none of 11 deeper ones. With their electrons kept, their levels moved by 0.05 eV (root mean square; 3% of r²SCAN's gap). ", "lab_check": "We found no measured thermodynamic level or formation energy of this defect in an amorphous film, so those and their trends with composition are unchecked. In crystalline ZnO, r²SCAN makes H on an O site a shallow donor, as is observed. Five of hydrogen's harmonic wavenumbers in crystalline ZnO and In₂O₃ were 5.3% from measured ones in r²SCAN (root mean square, with the stretches' anharmonicity taken out), which just misses our bar of 5%. This defect's two were 8% low and 5% high. HSE06's gap of amorphous InGaZnO₄ is 21% under measured ones, and DD-PBE0's and HISS's are 8 to 9% over.", "cell": {"atoms": "In30 Ga6 Zn36 O90", "side_Å": 12.78, "film's_density_g/cm³": 6.14}, "site": "cell 5, site 148 (In2Zn2), an O that was chosen at random, apart from its cell's others", "that_O_in_the_perfect_film": {"its_metals_(and_how_many_O_each_has)": "Zn at 1.97 Å (4 O), In at 2.05 Å (4 O), In at 2.12 Å (5 O), Zn at 2.33 Å (5 O)", "Bader_charge_e": -1.26, "electron's_potential_energy_over_the_mean_at_O_eV": -0.22, "atoms_within_3.5_Å_xyz": "O 0.00 0.00 0.00; Zn 0.43 1.91 0.23; In -1.67 -0.53 -1.06; In 1.82 -1.00 -0.45; Zn 0.29 -0.55 2.24; O 2.11 -0.23 1.50; O 0.50 2.25 -1.87; O -1.59 -0.15 2.51; O 0.93 -2.86 -0.48; O 1.80 -0.47 -2.53; O -1.24 2.90 0.43; O -3.23 0.36 0.02; O 2.08 2.69 0.79"}, "cell's_gap_eV": {"r²SCAN": 1.11, "HSE06": 2.16, "DD-PBE0": 2.91, "HISS": 3.03, "HSE06, relaxed": 2.22}, "calculated_static_permittivity_in_the_correction": 13.6, "charges": [{"charge": "+1", "starting_structures": "27", "hydrogen_is": "H on metal", "hydrogen": [{"nearest_O_Å": 2.388, "its_metals": "In at 1.73 Å (3 O), In at 2.20 Å (4 O)", "Bader_charge_e": -0.39}], "from_the_chosen_site_Å": 0.53, "film's_change": {"furthest_move": "In by 1.73 Å", "move_over_0.5_Å": "2 In, 1 Zn and 2 O", "bonds_broken": "3 In–O and 2 Zn–O", "bonds_made": "3 In–O and 3 Zn–O"}, "atoms_within_3.5_Å_xyz": "H 0.00 0.00 0.00; In -1.53 -0.58 -0.57; In 1.98 -0.95 -0.02; Zn 0.63 1.84 1.14; O 1.75 0.23 1.61; O 0.73 2.26 -1.32; O 1.91 -0.47 -2.08; O 0.99 -2.74 0.15; O -1.06 2.76 0.94; O -3.08 0.34 0.50; O -1.78 -0.42 -2.58; Ga 1.46 1.24 -2.68; O -1.36 -0.34 3.09; O -2.34 -2.44 -0.47", "H's_wavenumbers_cm⁻¹": [1774, 625, 488], "formation_energy_eV": {"r²SCAN": 2.4, "HSE06": 2.45, "DD-PBE0": 2.78, "HISS": 3.12, "HSE06, relaxed": 2.48}, "of_which_the_images'_correction_in_r²SCAN_eV": 0.07, "a_lower_form_one_hop_away": {"hop": "from H on metal to a hydroxyl", "barrier_in_r²SCAN_eV": 0.89, "formation_energy_eV": {"r²SCAN": 1.92, "HSE06": 2.0, "DD-PBE0": 2.35, "HISS": 2.88, "HSE06, relaxed": 2.04}}, "to_add_for_a_free_energy_eV": {"for its O, against 0.2 bar of O₂": {"100 °C": -0.39}, "for its H, against 0.05 bar of H₂": {"100 °C": 0.29}, "note": "Those two gases can't be in equilibrium together. In H₂, water sets a far lower potential for O, which wasn't calculated."}}, {"charge": "0", "starting_structures": "10, of which 7 gave electrons to the conduction band", "hydrogen_is": "H on metal", "hydrogen": [{"nearest_O_Å": 2.452, "its_metals": "In at 1.78 Å (4 O)", "Bader_charge_e": -0.39}], "trapped_electrons": {"of_the_highest_filled_level": "In with 3 O has 35% (and gains 0.54 e)"}, "from_the_chosen_site_Å": 2.74, "film's_change": {"furthest_move": "O by 0.93 Å", "move_over_0.5_Å": "2 O", "bonds_broken": "1 Zn–O", "bonds_made": "1 In–O and 1 Zn–O"}, "trapped_electrons'_Kohn–Sham_level_eV": {"r²SCAN": -0.32, "HSE06": -0.88, "DD-PBE0": -1.59, "HISS": -1.47, "HSE06, relaxed": -0.83}, "formation_energy_eV": {"r²SCAN": 4.42, "HSE06": 4.34, "DD-PBE0": 4.36, "HISS": 4.76, "HSE06, relaxed": 4.34}}, {"charge": "−1", "starting_structures": "74, of which 51 gave electrons to the conduction band, 1 trapped their charge elsewhere in the film and 2 went to another place or bonding", "hydrogen_is": "H on metal", "hydrogen": [{"nearest_O_Å": 2.473, "its_metals": "In at 1.79 Å (4 O)", "Bader_charge_e": -0.42}], "trapped_electrons": {"of_the_highest_filled_level": "In with 3 O has 27% (and gains 0.83 e), Zn with 3 O has 9% (and gains 0.17 e), In with 4 O has 5% (and gains 0.32 e)", "closest_of_those_metals": "Zn–In at 3.02 Å, against 3.29 in the perfect film"}, "from_the_chosen_site_Å": 2.68, "film's_change": {"furthest_move": "O by 0.51 Å", "move_over_0.5_Å": "1 O", "bonds_made": "1 In–O"}, "atoms_within_3.5_Å_xyz": "H 0.00 0.00 0.00; In -0.57 -1.63 0.49; Ga -1.07 0.36 -2.15; Zn -1.92 1.00 1.12; O 1.96 0.75 1.31; O -0.80 -1.47 -1.88; O -1.92 1.46 -0.89; O -0.36 1.89 1.83; O -0.48 -0.98 2.56; Zn 2.55 -1.08 0.36; Ga 0.72 0.44 2.69; O 2.15 -0.90 -1.63; O 1.37 -2.60 0.56; O 0.33 1.54 -2.66; Zn 1.26 2.79 0.94; Ga 0.92 -2.12 -2.29; In 2.49 1.16 -2.04", "H's_wavenumbers_cm⁻¹": [1503, 812, 609], "trapped_electrons'_Kohn–Sham_level_eV": {"r²SCAN": -0.08, "HSE06": -0.64, "DD-PBE0": -1.34, "HISS": -1.14, "HSE06, relaxed": -0.66}, "formation_energy_eV": {"r²SCAN": 4.89, "HSE06": 4.57, "DD-PBE0": 4.26, "HISS": 4.72, "HSE06, relaxed": 4.53}, "of_which_the_images'_correction_in_r²SCAN_eV": 0.11, "to_add_for_a_free_energy_eV": {"for its O, against 0.2 bar of O₂": {"100 °C": -0.39}, "for its H, against 0.05 bar of H₂": {"100 °C": 0.3}, "note": "Those two gases can't be in equilibrium together. In H₂, water sets a far lower potential for O, which wasn't calculated."}}], "level_(+1/−1)_from_the_conduction_edge_eV": {"r²SCAN": 1.24, "HSE06": 1.06, "DD-PBE0": 0.74, "HISS": 0.8, "HSE06, relaxed": 1.02}, "that_level_with_the_lower_forms_one_hop_away_eV": {"r²SCAN": 1.48, "HSE06": 1.29, "DD-PBE0": 0.96, "HISS": 0.92, "HSE06, relaxed": 1.24}, "stable_charge_at_the_conduction_edge,_before_any_hop": {"r²SCAN": "+1", "HSE06": "+1", "DD-PBE0": "+1", "HISS": "+1", "HSE06, relaxed": "+1"}, "those_methods_agree_on_it": true, "formation_energy_of_this_site's_vacancy_with_no_H,_before_any_settling_elsewhere,_by_charge_eV": {"+2": {"r²SCAN": 2.49, "HSE06": 2.59, "DD-PBE0": 3.27, "HISS": 3.7, "HSE06, relaxed": 2.66}, "0": {"r²SCAN": 3.0, "HSE06": 2.83, "DD-PBE0": 2.86, "HISS": 3.3, "HSE06, relaxed": 2.83}}, "energy_of_filling_it_from_H₂,_for_each_H,_with_electrons_at_the_conduction_edge_eV": {"from charge 0 to +1": {"r²SCAN": -0.6, "HSE06": -0.39, "DD-PBE0": -0.08, "HISS": -0.18, "HSE06, relaxed": -0.35}, "from charge +2 to +1": {"r²SCAN": -0.08, "HSE06": -0.14, "DD-PBE0": -0.49, "HISS": -0.58, "HSE06, relaxed": -0.18}}, "notes": ["At charge +1, the film doesn't go back once the defect is undone, but in r²SCAN stays 0.13 eV over where it began.", "At charge 0, in r²SCAN, the highest filled level lies over the conduction edge or within 0.6 eV of it, so in a larger cell the band may take its electrons.", "At charge −1, in r²SCAN, the highest filled level lies over the conduction edge or within 0.3 eV of it, so in a larger cell the band may take its electrons.", "At charge −1, a start whose charge was trapped further off, and so doesn't count as this defect's, lay 0.1 eV lower in the search."], "note_on_the_runs": "A run of rough relaxations has up to four, with the time of all and the steps of the longest.", "run_times": ["rough r²SCAN relaxations of a search, in our DFT code, 13 runs (162 atoms): 40 to 433 s each on 8 vCPUs (AMD EPYC, Intel Xeon).", "relaxations with a learned potential, and not DFT, 2 runs (162 atoms): 7 to 8 s each on one shared H100.", "rough r²SCAN relaxations of a search, in our DFT code, 35 runs (162 atoms): 79 to 1,759 s each on 4 vCPUs (AMD EPYC, Intel Xeon).", "r²SCAN relaxation and single point, in our DFT code, 4 runs (162 atoms): 136 to 775 s each on 8 vCPUs (AMD EPYC).", "single points in HSE06, DD-PBE0, HISS, with the search for lower states, in our DFT code, 3 runs (162 atoms): 45 to 130 s each on one H100.", "HSE06 relaxation and single point, in our DFT code, 3 runs (162 atoms): 23 to 84 s each on one H100.", "r²SCAN force constants by finite differences, in our DFT code, 3 runs (162 atoms): 133 to 160 s each on 8 vCPUs (AMD EPYC).", "the molecule O₂ in each method, in our DFT code (2 atoms): 66 s on one H200.", "the molecule H₂ in each method, in our DFT code (2 atoms): 73 s on one H200.", "r²SCAN relaxation and single point, in our DFT code (162 atoms): 17 s on one H200.", "single points in HSE06, DD-PBE0, HISS, with the search for lower states, in our DFT code (162 atoms): 48 s on one H200.", "HSE06 relaxation and single point, in our DFT code (162 atoms): 26 s on one H200.", "single points in r²SCAN, HSE06, DD-PBE0, HISS, with the search for lower states, in our DFT code (162 atoms): 128 s on one H200.", "single points in HSE06, with the search for lower states, in our DFT code (162 atoms): 34 s on one H200."]}